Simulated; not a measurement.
{"formula": "V4Co2Ir3", "space_group": "C2/m", "property": "orbital make-up of the electronic states", "method": {"name": "r²SCAN, with Löwdin's projections of the states", "program": "our DFT code", "known_error": "In our tests on 61 crystals, our DFT code and VASP agreed within 0.05 eV on a centre and 1 point on a share nine times in ten, but another choice of orbitals often changes a share by 10 to 60% of itself, and typically moves a centre by 0.1 eV, or by 0.3 for an early metal's d and 0.7 for a metal's p."}, "notes": ["Our DFT code projects the states on free atoms' orbitals, made orthogonal by Löwdin's method, and our own script averages over energy, so counts and shares are approximate.", "A shell's centre is the mean energy of the middle 80% of its filled states, over all its element's atoms, and its marks are the means around their 10% and 90% points. Its count includes its share of the bonds, so a formally empty shell has one too.", "Energies are from the Fermi level, and states are counted down to −12 eV, or −17 for V 3d. A shell may have gaps between its marks, so its centre is a mean and needn't be a level. Weight in a distant band can pull a mark far out, and the centre too.", "Densities of states are of both spins, and are converged to about 5%, except beside narrow peaks and in dips. Those at the Fermi level are averaged over about 0.1 eV, so beside a steep edge they take in its tail.", "The rest of the states lies in shells that aren't named, such as most elements' outer s, or in no orbital, as between the atoms. Most metals' empty p shells aren't projected on, so their neighbours' counts and shares take in part of that weight.", "These states are calculated without spin–orbit coupling, which would split Ir 5d.", "The remaining notes are on the crystal's structure and ground state.", "r²SCAN puts the magnetic metals Cr, Fe and Co too low in energy beside many of their compounds, so one that has been made can seem unstable, most of all where that element is among its competing phases.", "r²SCAN can give a metal moments that are too large, or that the real one lacks, and can choose the wrong order."], "structure": {"cell": {"a": 8.303, "b": 3.75, "c": 7.812, "beta": 106.14}, "sites": [["V", "4i", 0.0133, 0, 0.3347], ["V", "4i", 0.3331, 0, 0.1101], ["Co", "4i", 0.3357, 0, 0.7763], ["Ir", "2a", 0, 0, 0], ["Ir", "4i", 0.3329, 0, 0.4364]], "relaxed_in": "r²SCAN", "starting_structure": "a calculated one from the Alexandria database"}, "values": {"filled_shells": {"V 3d": {"electrons_per_atom": 3.9, "centre_eV": -2.14, "lower_mark_eV": -5.0, "upper_mark_eV": -0.4}, "Co 3d": {"electrons_per_atom": 7.8, "centre_eV": -2.07, "lower_mark_eV": -4.3, "upper_mark_eV": -0.6}, "Ir 5d": {"electrons_per_atom": 7.9, "centre_eV": -3.73, "lower_mark_eV": -5.6, "upper_mark_eV": -1.2}}, "states_at_the_fermi_level_per_eV_per_atom": 0.81, "mean_states_per_eV_per_atom_in_ranges_from_the_fermi_level": {"−1.5 to 0 eV": 1.24, "−0.3 to 0 eV": 0.83, "0 to 0.3 eV": 0.88, "0 to 1.5 eV": 1.05}, "shares_at_the_fermi_level_percent": {"V 3d": 55, "Co 3d": 20, "Ir 5d": 16, "the rest": 9}, "states_at_the_fermi_level_per_eV_per_atom_of_its_element": {"V 3d": 1.0, "Co 3d": 0.73, "Ir 5d": 0.39}}, "ground_state": {"method": "r²SCAN", "program": "our DFT code", "energy_above_hull_meV_per_atom": 140, "magnetic_order": "antiferromagnetic"}, "notes_on_the_results": {"notes": ["Within 1.5 eV of the Fermi level the density of states, per eV and atom and averaged over about 0.1 eV, is highest (1.66) at −1.45 eV. Within 1.5 eV of the Fermi level it is lowest (0.79) at −0.05 eV."]}, "run_times": {"this_property": ["Our DFT code, r²SCAN single point with density of states (18 atoms, 11×11×11 k-mesh, 19×19×19 k-mesh for the density of states, spin-polarised): 8.0 min on 16 vCPUs (AMD EPYC)."]}}